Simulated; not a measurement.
{"formula": "Sr2AlWO6", "space_group": "I4/mmm", "property": "relaxed structure and formation energy", "method": {"name": "r²SCAN+U (U = 3 eV on W)", "program": "dft", "known_error": "On oxides and halides with a U in our tests, it missed measured formation enthalpies by 0.03 eV per atom and volumes by 1% on average. Its competing phases and elements may have used any of our builds. Put on one zero, their energies agreed within 0.13 meV per atom in nine of ten, but about one magnetic run in fifty ended in another state."}, "notes": ["The values with spin–orbit coupling rest on a further run, with no atom moved and the spins started along c. All the others leave it out.", "The hull is built from a list of measured and predicted phases of these elements, in the same method. Most of those were relaxed by a learned potential and then loosely by DFT, which in a few left the potential's cell as it was.", "The energies of the metals with a U, and of O₂, F₂ and Cl₂, each have a shift that is fitted to measured formation enthalpies.", "A label such as O1 counts that element's sites, in the structure's order.", "The formation energy is relative to fcc Sr (ferromagnetic in r²SCAN, unlike the real metal; the moments lower that metal by about 8 meV per Sr atom), fcc Al, W's fitted energy and O₂'s fitted energy.", "Our list of phases has no other structure of this formula, so none was compared.", "Its gap is called direct or indirect in the zone of the magnetic cell, which is twice as large as the crystal's primitive cell and folds its bands.", "The formation energy isn't corrected for spin–orbit coupling.", "The gap in r²SCAN+U may be too narrow, but a U on Mo or W can also open a gap in a crystal that is really a metal.", "The magnetic orders were compared without spin–orbit coupling, which is strong on W, and can change which is lowest.", "r²SCAN+U can choose the wrong magnetic order, or give one to a crystal that really has none.", "A U can give moments to a compound with one d electron that really has none, as it does the metal SrVO₃, and VO₂, whose ions really pair."], "caution": "Some of these results are doubtful; see the notes after them.", "structure": {"cell": {"a": 5.54, "c": 7.626}, "sites": [["Sr", "4d", 0, 0.5, 0.25], ["Al", "2a", 0, 0, 0], ["W", "2b", 0, 0, 0.5], ["O", "4e", 0, 0, 0.2503], ["O", "8h", 0.2437, 0.2437, 0]], "relaxed_in": "r²SCAN+U (U = 3 eV on W)", "before_relaxation": {"source": "a calculated one, made by putting other elements into a structure from the Materials Project or the Crystallography Open Database and relaxing it with the learned potential PET-OMat", "space_group": "C2/m", "cell": {"a": 9.577, "b": 5.593, "c": 5.596, "beta": 125.71}, "sites": [["Sr", "4i", 0.2502, 0, 0.7519], ["Al", "2a", 0, 0, 0], ["W", "2d", 0, 0.5, 0.5], ["O", "4i", 0.2498, 0, 0.2736], ["O", "8j", 0.0129, 0.2435, 0.7697]]}}, "values": {"formation_energy_eV_per_atom": -3.035, "energy_above_hull_meV_per_atom": 15, "band_gap_eV": 1.16, "gap_is_direct": true, "least_direct_gap_eV": 1.16, "density_g_per_cm3": 6.84, "volume_Å3_per_atom": 11.7, "magnetic_order": "antiferromagnetic", "kind_of_order_is_decided_in_this_method": true, "net_moment_μB_per_formula_unit": 0.0, "band_gap_with_spin_orbit_eV": 1.13, "dimensions_of_bonding": 3, "is_polar": false, "nearest_neighbours_Å": {"W–O": 1.9, "Al–O": 1.91, "Sr–O": 2.73}, "neighbours": {"Sr": "12 O (8 at 2.73 and 4 at 2.77 Å) [SrO₁₂ cuboctahedron]", "Al": "6 O at 1.91 Å [AlO₆ octahedron]", "W": "6 O (2 at 1.90 and 4 at 2.01 Å) [WO₆ octahedron]", "O1": "1 W at 1.90 Å, 1 Al at 1.91 Å (W–O–Al 180°) and 4 Sr at 2.77 Å", "O2": "1 Al at 1.91 Å, 1 W at 2.01 Å (Al–O–W 180°) and 4 Sr at 2.73 Å"}, "shortest_distances_of_other_pairs_Å": {"Sr–Al": 3.36, "Sr–W": 3.36, "Sr–Sr": 3.81, "Al–W": 3.81}, "lowest_mixture_of_other_formulas": [{"formula": "Sr3Al2WO9", "space_group": "P-3m1", "share_of_atoms": 0.75, "formation_energy_eV_per_atom": -3.166, "structure_is_from": "Alexandria"}, {"formula": "Sr7W4O19", "space_group": "C2/m", "share_of_atoms": 0.167, "formation_energy_eV_per_atom": -2.918, "structure_is_from": "the Materials Project"}, {"formula": "SrWO4", "space_group": "I4_1/a", "share_of_atoms": 0.067, "formation_energy_eV_per_atom": -2.828, "structure_is_from": "the Materials Project"}, {"formula": "W", "share_of_atoms": 0.017}], "energy_above_that_mixture_meV_per_atom": 15}, "notes_on_the_results": {"notes": ["DFT reaches this structure both by itself and after a learned potential has taken the relaxation's first steps. No distortion of lower symmetry was looked for, except any that an order of spins or orbitals brings, so the crystal may be unstable against one.", "The crystal's relaxation began in space group C2/m with 10 atoms in the primitive cell, and ended within 0.03 Å of the higher symmetry of space group I4/mmm.", "Through its 12 O, Sr shares faces with 6 Sr, 4 Al and 4 W, and corners with 12 Sr. Through its 6 O, Al shares faces with 8 Sr, and corners with 6 W. Through its 6 O, W shares faces with 8 Sr, and corners with 6 Al.", "The lowest calculated mixture of competing phases rests on the fitted energy of W, with which that metal's compounds are usually off by 0.1 eV for each of its atoms, and seldom by over 0.3. Alloys and other metal-rich compounds of W are left out in r²SCAN+U, and one of them might lower the mixture.", "Occupations of the d shells' natural orbitals, out of 1 for each spin, with U = 3 eV on W: W, majority 0.98, 0.38, 0.35, 0.32 × 2 and minority 0.36, 0.35, 0.29 × 2, 0.26.", "The electrons with a U may settle in several states, and this is the lowest that a search found in this cell."]}, "run_times": {"relaxation_and_ground_state": ["r²SCAN+U single point, 11 runs: from 7 s (10 atoms, 4×4×4 k-mesh, spin-polarised) to 18 s (10 atoms, 180 k-points, spin-polarised, light settings) on 4 vCPUs, summing to 2.2 min.", "r²SCAN+U single point, 7 runs (spin-polarised): from 8 s to 24 s (both of those: 10 atoms, 384 k-points) on 16 vCPUs, summing to 79 s.", "r²SCAN+U search for the lowest filling of the orbitals, 3 runs (spin-polarised, light settings): from 12 s (20 atoms, 12 k-points) to 52 s (10 atoms, 3×3×3 k-mesh) on 4 vCPUs, summing to 86 s.", "r²SCAN+U relaxation, 3 runs (spin-polarised): from 18 s (10 atoms, 162 k-points, 12 steps) to 32 s (20 atoms, 36 k-points, 10 steps) on 16 vCPUs (AMD EPYC), summing to 72 s.", "r²SCAN+U relaxation (10 atoms, 4×4×4 k-mesh, spin-polarised, 7 steps): 12 s on 4 vCPUs (AMD EPYC 9R45).", "r²SCAN+U relaxation (10 atoms, 7×7×7 k-mesh, spin-polarised, 2 steps): 4 s on one H100 GPU.", "r²SCAN+U single point with band energies, 3 runs (20 atoms, spin-polarised): from 9 s (24 k-points, bands at 14 k-points) to 27 s (150 k-points, bands at 147 k-points) on 16 vCPUs (AMD EPYC), summing to 60 s.", "r²SCAN+U+SOC single point with band energies (20 atoms, 24 k-points, bands at 14 k-points): 71 s on 16 vCPUs (AMD EPYC).", "Together these used 90 vCPU-minutes and 4 s of an H100."]}}